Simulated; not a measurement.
{"formula": "Cu2HfSe3", "space_group": "C2/m", "property": "point defect", "of": {"defect": "Fe on Hf's site"}, "method": {"name": "r²SCAN supercell at one k-point, searched from several starting structures in PBEsol, corrected for its size, and set against HSE06's band edges", "program": "VASP 6.6.1, with our DFT code for the band edges and the permittivity, and pydefect 0.10.1 for the correction", "known_error": "Twenty-nine levels of Ti to Cu, nearly all in tetrahedral semiconductors, were 0.2 eV from measured ones on average, but both in gaps of over 3.5 eV were 0.8 too high; formation energies were 0.5 eV off for Schottky and Frenkel pairs, nearly all in halides, and a like calculation of neutral oxygen vacancies was 0.8 eV off."}, "notes": ["Charges from +2 to −4 were calculated, in a supercell of 48 atoms whose images lie 10.3 Å apart. There, at one mean-value k-point, away from Γ, VASP relaxed 39 defect structures with PBEsol, and then, with r²SCAN, the best at each charge that the defect held. A relaxation stops, often at its first step in the second functional, once it is predicted to gain under 4 meV more in the first or 8 meV in the second, and that gain is counted. One that runs out of steps may have up to 50 meV left. The size correction (after Kumagai and Oba) uses a static permittivity of 10 to 22 by axis.", "Only the nearest neighbours are listed, so longer bonds may be left out.", "The remaining notes are on the crystal's structure and ground state.", "r²SCAN puts Cu's and Ag's filled d levels too high, so such a compound's gap is typically 0.6 to 1.1 eV too narrow, and can close."], "caution": "Some of these results are doubtful; see the notes after them.", "values": {"host_band_gap_eV": 1.27, "stable_charges": [0, -1], "further_charges_may_be_stable": true, "transition_levels": [{"charges": "0/-1", "above_valence_band_eV": 0.06, "below_conduction_band_eV": 1.21}], "formation_energy_with_fermi_level_at_valence_band_top_eV": {"0": 1.18, "-1": 1.24, "-2": 2.53}, "formation_energy_with_fermi_level_in_mid_gap_eV": 0.6, "growth_for_these_energies": {"favours_the_defect": "most", "chemical_potentials_from_elements_at_0_K_eV": {"Fe": -0.61, "Hf": -3.72}, "in_equilibrium_with": ["solid Cu₃Se₂ from the Materials Project", "solid HfSe₂ from the Materials Project", "solid CuFeSe₂ from our own calculations"]}, "unpaired_electrons": {"0": null, "-1": 5}}, "structure": {"cell": {"a": 19.151, "b": 3.855, "c": 6.842, "beta": 96.83}, "sites": [["Cu", "4i", 0.045, 0, 0.1596], ["Cu", "4i", 0.2906, 0, 0.5587], ["Hf", "4i", 0.3524, 0, 0.9525], ["Se", "4i", 0.0848, 0, 0.8328], ["Se", "4i", 0.2459, 0, 0.2153], ["Se", "4i", 0.4161, 0, 0.6451]], "relaxed_in": "r²SCAN", "starting_structure": "a calculated one, made by putting other elements into a structure from the Materials Project or the Crystallography Open Database and relaxing it with the learned potential PET-OMat"}, "ground_state": {"method": "r²SCAN", "program": "our DFT code", "energy_above_hull_meV_per_atom": 0, "magnetic_order": "none"}, "notes_on_the_results": {"notes": ["Aligned by the mean electrostatic potential, HSE06's valence-band top lies 0.42 eV below r²SCAN's, and its conduction-band bottom 0.10 eV above r²SCAN's, whose gap is 0.75 eV with the supercell's settings. These values leave out spin–orbit coupling, which narrows the ground state's gap by 0.04 eV. Unless it is said below, a deep level stays put while those edges move, so its depth changes by that edge's shift.", "At a charge of 0 the hole has a wide orbital made of the band's own states, so that hole's energy is counted from the valence-band top, and moves with it from r²SCAN to HSE06.", "At a charge of −1, with five unpaired electrons and 78% of the atoms' spin on one Fe, it has 5 Se at 2.41 to 3.02 Å and 3 Cu at 2.71 to 2.78 Å, where Hf had 6 Se at 2.55 to 2.87 Å and 3 Cu at 2.81 to 2.92 Å (of which 1 Se is now 3.09 Å away). At a charge of 0, with four unpaired electrons and 83% of the atoms' spin on one Fe, it has 5 Se at 2.41 to 3.03 Å and 3 Cu at 2.76 to 2.84 Å, where Hf had 6 Se at 2.55 to 2.87 Å and 3 Cu at 2.81 to 2.92 Å (of which 1 Se is now 3.09 Å away).", "Where Fe has a partly filled d or f shell, its levels are less sure, since r²SCAN misplaces such a shell. The spin isn't settled, since with two unpaired electrons the charge of 0 lies only about 0.01 eV higher than with four. At a charge of +1 a state with five unpaired electrons lay lowest in PBEsol, but had some of its charge in a band. So the one that was kept, with three unpaired electrons, may be an excited state, and that charge more stable than it seems.", "With the Fermi level at the valence-band top, the formation energy is 1.45 eV at a charge of +1, 4.79 eV at −3 and 7.15 eV at −4. By these runs those charges are never stable, and in a larger cell the defect may not keep them.", "With the Fermi level less than 0.03 eV below the conduction-band bottom its energy is below zero, so it would form until it had pushed the Fermi level back."]}, "run_times": {"this_property": ["Our DFT code, r²SCAN single point (12 atoms, 36 k-points): 31 s on 4 vCPUs (Intel Xeon).", "Our DFT code, HSE06 single point with band energies (12 atoms, 64 k-points, bands at 3 k-points): 5.1 min on 16 vCPUs (Intel Xeon).", "Our DFT code, r²SCAN single point with band energies (12 atoms, 100 k-points, bands at 4 k-points): 23 s on 4 vCPUs (Intel Xeon).", "Our DFT code, r²SCAN DFPT Γ-point phonons, permittivity and Born charges with their ground state (12 atoms, 135 k-points, 600-point k-mesh for the density and further k-points of its own for the field's response): 11 min on 16 vCPUs (Intel Xeon).", "pydefect, finite-size charge corrections, 42 runs: 1 to 4 s each on 4 vCPUs, summing to 86 s.", "Its runs, timed or not, include those on the perfect crystal, and any on an element, but not those behind its hull of competing phases."]}}